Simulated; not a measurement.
{"formula": "La4FeRu3As4O4", "space_group": "P-4m2", "property": "relaxed structure and formation energy", "method": {"name": "r²SCAN", "program": "dft", "known_error": "On magnetic metals in our tests, it missed measured formation enthalpies by 0.08 eV per atom and volumes by 2% on average. Its competing phases and elements may have used any of our builds. Put on one zero, their energies agreed within 0.13 meV per atom in nine of ten, but about one magnetic run in fifty ended in another state."}, "notes": ["The hull is built from a list of measured and predicted phases of these elements, in the same method. Most of those were relaxed by a learned potential and then loosely by DFT, which in a few left the potential's cell as it was.", "In our tests the cohesive energies of 22 transition metals missed by 0.4 eV per atom on average, and a compound carries its elements' errors in proportion.", "The states at the Fermi level are averaged over about 0.1 eV.", "A label such as La1 counts that element's sites, in the structure's order.", "The relaxed crystal is itself among the listed phases, one from the Materials Project.", "r²SCAN can give a metal moments that are too large, or that the real one lacks, and can choose the wrong order."], "structure": {"cell": {"a": 4.103, "c": 17.284}, "sites": [["La", "2g", 0, 0.5, 0.182], ["La", "2g", 0, 0.5, 0.6782], ["Fe", "1a", 0, 0, 0], ["Ru", "1b", 0.5, 0.5, 0], ["Ru", "1c", 0.5, 0.5, 0.5], ["Ru", "1d", 0, 0, 0.5], ["As", "2g", 0, 0.5, 0.4258], ["As", "2g", 0, 0.5, 0.9247], ["O", "2e", 0, 0, 0.2514], ["O", "2f", 0.5, 0.5, 0.2506]], "relaxed_in": "r²SCAN", "before_relaxation": {"source": "a calculated one from the Alexandria database", "space_group": "P-4m2", "cell": {"a": 4.135, "c": 17.411}, "sites": [["La", "2g", 0, 0.5, 0.1846], ["La", "2g", 0, 0.5, 0.6775], ["Fe", "1a", 0, 0, 0], ["Ru", "1b", 0.5, 0.5, 0], ["Ru", "1c", 0.5, 0.5, 0.5], ["Ru", "1d", 0, 0, 0.5], ["As", "2g", 0, 0.5, 0.4252], ["As", "2g", 0, 0.5, 0.9181], ["O", "2e", 0, 0, 0.2535], ["O", "2f", 0.5, 0.5, 0.2529]]}}, "values": {"formation_energy_eV_per_atom": -2.053, "energy_above_hull_meV_per_atom": 20, "cohesive_energy_eV_per_atom": 5.94, "band_gap_eV": 0.0, "states_at_fermi_level_per_eV_per_atom": 0.15, "unenhanced_sommerfeld_coefficient_mJ_per_K2_per_mol_of_atoms": 0.35, "density_g_per_cm3": 7.29, "volume_Å3_per_atom": 18.19, "magnetic_order": "antiferromagnetic", "kind_of_order_is_decided_in_this_method": true, "net_moment_μB_per_formula_unit": 0.0, "dimensions_of_bonding": 3, "is_polar": false, "nearest_neighbours_Å": {"La–O": 2.37, "Ru–As": 2.42, "Fe–As": 2.43}, "neighbours": {"La1 and La2": "4 O at 2.37 to 2.39 Å and 4 As at 3.41 to 3.44 Å", "Fe": "4 As at 2.43 Å and 4 Ru at 2.90 Å [FeAs₄ tetrahedron, angles 107 to 115°]", "Ru1": "4 As at 2.43 Å and 4 Fe at 2.90 Å [RuAs₄ tetrahedron, angles 107 to 115°]", "Ru2 and Ru3": "4 As at 2.42 Å and 4 Ru at 2.90 Å [RuAs₄ tetrahedron, angles 106 to 116°]", "As1": "4 Ru at 2.42 Å and 4 La at 3.41 Å", "As2": "2 Fe at 2.43 Å, 2 Ru at 2.43 Å and 4 La at 3.44 Å", "O1 and O2": "4 La at 2.37 to 2.39 Å"}, "shortest_distances_of_other_pairs_Å": {"La–Ru": 3.7, "La–Fe": 3.76, "La–La": 3.78}, "lowest_mixture_of_other_formulas": [{"formula": "LaRuAsO", "space_group": "P4/nmm", "share_of_atoms": 0.75, "formation_energy_eV_per_atom": -2.095}, {"formula": "LaFeAsO", "space_group": "P4/nmm", "share_of_atoms": 0.25, "formation_energy_eV_per_atom": -2.01}], "energy_above_that_mixture_meV_per_atom": 20}, "notes_on_the_results": {"notes": ["DFT reaches this structure both by itself and after a learned potential has taken the relaxation's first steps. No distortion of lower symmetry was looked for, except any that an order of spins or orbitals brings, so the crystal may be unstable against one.", "Through its 4 As and 4 O, La1 shares faces with 4 La, edges with 4 La, 2 Fe and 2 Ru, and corners with 4 La, 4 Fe and 4 Ru. Through its 4 As and 4 O, La2 shares faces with 4 La, edges with 4 La and 4 Ru, and corners with 4 La and 8 Ru. Through its 4 As, Fe shares edges with 4 La and 4 Ru, and corners with 8 La and 4 Fe (Fe–As–Fe 115°). Through its 4 As, Ru1 shares edges with 4 La and 4 Fe, and corners with 8 La and 4 Ru (Ru–As–Ru 115°). Through their 4 As, Ru2 and Ru3 each share edges with 4 La and 4 Ru, and corners with 8 La and 4 Ru (Ru–As–Ru 116°).", "The formation energy is relative to double hcp La, ferromagnetic bcc Fe, hcp Ru, black As (not its usual form) and O₂ molecules.", "Another structure of this formula, one from the Materials Project in space group P-42m, lies 8 meV per atom above the crystal."]}, "run_times": {"relaxation_and_ground_state": ["The learned potential PET-OMat, first guess at the structure, which DFT may not use (16 atoms): 8 s on 4 vCPUs (AMD EPYC).", "r²SCAN single point, 4 runs (16 atoms): from 15 s (196 k-points, light settings) to 37 s (32 k-points, spin-polarised) on 4 vCPUs (AMD EPYC), summing to 89 s.", "r²SCAN single point, 13 runs (spin-polarised): from 11 s (16 atoms, 196 k-points, light settings) to 1.7 min (32 atoms, 128 k-points, light settings) on 16 vCPUs, summing to 13 min.", "r²SCAN relaxation, 5 runs (spin-polarised): from 25 s (16 atoms, 50 k-points, 5 steps) to 3.0 min (32 atoms, 100 k-points, 5 steps) on 16 vCPUs, summing to 7.2 min.", "r²SCAN single point, 6 runs (spin-polarised, light settings): from 65 s (16 atoms, 196 k-points) to 5.5 min (32 atoms, 98 k-points) on 16 vCPUs (Intel Xeon), summing to 12 min.", "r²SCAN single point with band energies (32 atoms, 144 k-points, bands at 63 k-points, spin-polarised): 3.0 min on 16 vCPUs (Intel Xeon).", "Together these used 9.7 vCPU-hours."]}}